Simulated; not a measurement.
{"step": "N• + H₂ → N–H + H", "site": "a dangling bond on N, backed by three Ga", "place": "0.8 Å into the GaN from interface 1, GaN(1-100) under Si₃N₄", "stack": "Si₃N₄ on GaN(1-100)", "series": ["the step X• + H₂ → X–H + H (X is the site's own atom), at the dangling bonds in a stack of Si₃N₄ on GaN(1-100)"], "model": "The clean cell has 298 atoms and is 12.7 × 10.4 Å in the plane. It repeats 13 Å of GaN and 11 Å of amorphous Si₃N₄, with no vacuum. In the plane the GaN has r²SCAN's lattice constant (a = 3.184 Å). The film is one small, fully bonded network of about 2.8 g/cm³, which stands in for the glass. 10% of its atoms are H, which its band edges and permittivity leave out. Each face has seven Ga–N and seven N–Si bonds to the film. In r²SCAN the highest filled level, which lies mostly on N in the film, is 0.8 eV over the channel's valence edge. One H bridges Ga and Si. The cell is one of 48 networks that were annealed by switching bonds under a model of springs, with 18 H atoms on chosen sorts of site. The learned potential PET-MAD relaxed the lowest, and r²SCAN chose among eight for a low energy, a clean gap, a small field in the channel and a usual density. The cell was aged until 47 anneals and pushes with PET-MAD proposed nothing that r²SCAN put 0.01 eV lower. r²SCAN then relaxed its atoms and its period. A real interface has many local structures, and this is only one.", "method": "Plane-wave PAW DFT in our DFT code, with waves that fade out about a cutoff of 510 eV and end at 561, the one k-point (¼, ¼, ¼) and 0.01 eV of Gaussian smearing. A model of springs sketched routes for this step, with its possible partners and the sides from which they meet. PET-MAD and another learned potential followed those, and proposed 3 routes. The meta-GGA r²SCAN took a single point at each one's top, and relaxed the ends of the lowest 2, with all atoms free in a fixed lattice. It ran a climbing-image nudged elastic band of five inner images on 2 of them, and the one with about the lowest top is given, with a preference for the named bonds and for low ends. The screened hybrid HSE06 then relaxed that route's ends and band again. The values in the double range-separated hybrid HISS and the long-range corrected hybrid LC-ωPBE are single points on HSE06's structures. The values in r²SCAN+rVV10 and the GGA RPBE are single points on r²SCAN's structures. The periodic images of each stage's fitted dipole are removed by this study's own model of layered dielectrics. Every functional's start, top and end were solved with a search for lower electronic states. This is one step at one site of one model, and another mechanism can be lower. The energies have no vibrations, tunnelling or temperature.", "known_errors": "Against 10 measured activation energies of H₂'s reaction with dangling bonds and of the H's loss, with zero-point terms, HSE06 was 0.35 eV off on average (16% of their size). That missed our marks, but beat predicting no change between like cases. The others' mean misses were: HISS 0.36 eV (17%), r²SCAN 0.39 eV (18%). At the Si and Ge of a channel, its barriers counted from H₂ in the gas were on average 0.33 eV too low (21%), and its energies to free an H atom 0.48 eV too high (18%). Some of the measured barriers count from H₂ dissolved in the oxide, which could move that first error by 0.1 eV (6%) either way. Those are all in Si, SiGe, SiC or SiO₂, and no other material's, passivant's or step's energy was checked. In 162 cases drawn at random, a wider search from another seed found a top over 0.1 eV lower in r²SCAN for 11, by up to 1.05 eV (65% of its barrier). In 124 cases, VASP's r²SCAN barrier on the same structures differed by 0.01 eV on average (0.9%). A site alone was relaxed once from the clean stack's structure, with no search for lower forms. ", "notes": ["In HSE06 the start lies under 0.03 eV below the top, and so is hardly a minimum.", "In r²SCAN the program warned that the band's barrier is doubtful.", "In r²SCAN the program warned that an end may lie above its minimum, which would make the barrier from it too low.", "In r²SCAN no point of the path is higher than its start, which stands for the top."], "conventions": "The reaction energy is the end's less the start's. Each is this route's own local minimum, with the reactants or the products side by side, and their lowest form can lie well under it. Atoms keep their numbers in the clean stack, but for added ones and the site's own H, which follow those, and z runs across the layers. Each near atom is given in one periodic image, so a bond may cross the cell's edge. An IAO charge is an atom's charge in our DFT code's intrinsic atomic orbitals.", "bonds_in_HSE06": {"broken": ["H299–H300"], "formed": ["N152–H299"]}, "barrier_eV": {"HSE06": 0.02, "HISS": 0.09}, "reverse_barrier_eV": {"HSE06": 0.61, "HISS": 0.63}, "reaction_energy_eV": {"HSE06": -0.59, "HISS": -0.54}, "agreement_of_the_functionals": {"spread_of_the_barrier": "0.10 eV, where HSE06's barrier is 0.02 eV", "all_give_the_reaction_energy_one_sign": true}, "paths": {"HSE06": {"distance_along_it_angstrom": [0.0, 0.51, 0.99, 1.38, 1.9, 2.53, 3.03], "uncorrected_energy_eV": [0.0, 0.02, -0.47, -0.54, -0.56, -0.57, -0.59], "lengths_angstrom": {"N152–H299": [2.13, 1.64, 1.05, 1.03, 1.03, 1.02, 1.02], "H299–H300": [0.75, 0.78, 1.3, 1.58, 1.65, 2.11, 2.55]}}}, "rates": {"about": "Estimates as (kT/h) exp(−barrier/kT), with any zero-point term above, and with no entropy or tunnelling. They are for atoms that already lie as at that end, so the supply of a reactant isn't in them. A barrier under 0.15 eV has none, nor has a path with no top between its ends, or an end that is held or that lies over a dip. The isotope ratio is from the harmonic partition functions of the modes above. An error of 0.1 eV is a factor of 18 at 125 °C, and of 6 at 400 °C.", "reverse at 125 °C": {"log10_per_second": {"HSE06": 5.4, "HISS": 5.2}, "spread_in_decades": 1.4}, "reverse at 400 °C": {"log10_per_second": {"HSE06": 8.7, "HISS": 8.6}, "spread_in_decades": 0.8}}, "electrons_in_HSE06": {"gap of GaN, eV": 3.21, "start": {"iao_charges": {"H299": 0.03, "H300": 0.01, "N152": -0.6}, "hirshfeld_spins": {"N152": 0.72}, "localised orbitals over the valence edge of GaN": [{"eV": 2.35, "spin": "down", "filling": 0.0, "largest_shares": {"N152": 0.64}}]}, "top": {"iao_charges": {"H299": 0.04, "H300": 0.05, "N152": -0.65}, "hirshfeld_spins": {"N152": 0.61, "H300": 0.12}, "localised orbitals over the valence edge of GaN": [{"eV": 2.35, "spin": "down", "filling": 0.0, "largest_shares": {"N152": 0.52, "H300": 0.14, "H299": 0.08}}]}, "end": {"iao_charges": {"H299": 0.32, "H300": -0.01, "N152": -0.84}, "hirshfeld_spins": {"H300": 0.59}, "localised orbitals over the valence edge of GaN": [{"eV": 4.31, "spin": "down", "filling": 0.0, "largest_shares": {"H300": 0.53}}]}}, "ends_in_HSE06": {"start": [{"atom": "H299", "bonds_angstrom": {"H300": 0.75}}, {"atom": "H300", "bonds_angstrom": {"H299": 0.75}}, {"atom": "N152", "bonds_angstrom": {"Ga134": 1.884, "Ga150": 1.89, "Ga133": 1.89}, "bond_angles_degrees": [111.8, 118.1, 122.3]}], "end": [{"atom": "H299", "bonds_angstrom": {"N152": 1.02}}, {"atom": "H300", "bonds_angstrom": {}}, {"atom": "N152", "bonds_angstrom": {"H299": 1.02, "Ga134": 1.912, "Ga133": 1.919, "Ga150": 1.925}, "bond_angles_degrees": [103.1, 106.3, 109.2, 110.7, 111.6, 115.2]}]}, "near_atoms_in_HSE06_angstrom": {"start": {"H300": [0.13, 0.06, -0.05], "H299": [-0.16, -0.62, -0.12], "H180": [0.72, 0.74, 1.97], "N269": [-0.59, 2.23, 0.42], "N152": [-0.42, -0.92, -2.22], "N272": [-2.35, -0.12, 1.25], "N275": [2.04, -1.6, 1.06], "Si196": [-2.13, 1.64, 0.96], "N278": [2.71, 1.07, -0.2], "N179": [1.67, 0.75, 2.32], "Ga154": [-0.48, 2.5, -1.53], "Ga134": [1.24, -0.2, -2.75], "Si227": [3.0, -0.62, -0.07], "N267": [-0.21, -3.19, -0.22], "N136": [1.07, 1.74, -2.67], "Ga133": [-2.06, -0.12, -2.72], "Si238": [1.3, -3.13, 0.6], "Ga150": [-0.36, -2.8, -2.06], "Si210": [2.07, -0.93, 2.72], "Si209": [-2.18, -0.54, 2.91], "N277": [-0.98, 0.5, 3.66], "N297": [1.14, -2.13, 3.72], "N266": [-1.82, -2.19, 3.46], "N123": [1.19, -0.86, -4.62], "N139": [-1.99, -3.41, -2.95], "N116": [-2.05, -0.81, -4.6]}, "top, those over 0.1 Å from the start": {"H300": [0.0, 0.0, 0.0], "H299": [-0.2, -0.48, -0.58]}, "end, those over 0.1 Å from the start": {"H300": [-0.35, -1.21, 1.55], "H299": [-0.42, -0.65, -0.93], "N152": [-0.42, -0.83, -1.94]}}, "run_times": ["r²SCAN relaxation in our DFT code (298 atoms): 88 s on 16 vCPUs (AMD EPYC).", "r²SCAN single point with a search for lower states in our DFT code, 4 runs (297 to 299 atoms): 146 to 772 s each on 16 vCPUs (AMD EPYC, Intel Xeon).", "sketches of the reaction's routes from a model of springs: 5 s on 2 vCPUs (AMD EPYC).", "searches for saddles and their ends with a learned potential, and not DFT (299 atoms): 16 s on one shared H100.", "r²SCAN single point in our DFT code, 3 runs (299 atoms): 140 to 166 s each on 16 vCPUs (AMD EPYC 9755, Intel Xeon 6975P-C).", "r²SCAN relaxation of a reaction's end in our DFT code, 5 runs (297 to 299 atoms): 240 to 3,039 s each on 16 vCPUs (AMD EPYC, Intel Xeon, Intel Xeon 6975P-C).", "search of the reaction's routes with the learned potential PET-MAD (299 atoms): 1,009 s on 16 vCPUs (AMD EPYC).", "r²SCAN elastic band in our DFT code, 2 runs (299 atoms): 1,928 to 4,836 s each on 32 vCPUs (AMD EPYC 9755, Intel Xeon).", "HSE06 relaxation in our DFT code (298 atoms): 22 s on one H200.", "HSE06 single point with a search for lower states in our DFT code (298 atoms): 43 s on one H200.", "HSE06 relaxation of a reaction's end in our DFT code, 2 runs (299 atoms): 697 to 1,762 s each on 32 vCPUs (AMD EPYC, Intel Xeon).", "HSE06 elastic band in our DFT code (299 atoms): 279 s on one H100.", "HSE06 single point with a search for lower states in our DFT code, 4 runs (297 to 299 atoms): 45 to 47 s each on one H100.", "HSE06 relaxation of a reaction's end in our DFT code (297 atoms): 28 s on one H100.", "HISS single point with a search for lower states in our DFT code, 4 runs (297 to 299 atoms): 55 to 66 s each on one H100.", "HISS single point with a search for lower states in our DFT code (298 atoms): 59 s on one H200.", "RPBE single point with a search for lower states in our DFT code, 4 runs (297 to 299 atoms): 155 to 553 s each on 16 vCPUs (AMD EPYC, Intel Xeon).", "r²SCAN+rVV10 single point with a search for lower states in our DFT code, 4 runs (297 to 299 atoms): 221 to 410 s each on 16 vCPUs (AMD EPYC).", "LC-ωPBE single point with a search for lower states in our DFT code, 4 runs (297 to 299 atoms): 87 to 111 s each on one H100.", "LC-ωPBE single point with a search for lower states in our DFT code (298 atoms): 82 s on one H200.", "r²SCAN displacements of hydrogen in our DFT code, 2 runs (299 atoms): 800 to 924 s each on 16 vCPUs (AMD EPYC)."]}